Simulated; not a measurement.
{"formula": "Zr2Ti3Bi2", "space_group": "C2/m", "property": "altermagnetism and spin splitting", "method": {"name": "r²SCAN", "program": "dft", "known_error": "Its classing of a given order agreed with a second analysis for all 137 antiferromagnets in our tests, so it is as sure as the calculated order and structure."}, "notes": ["The values leave out spin–orbit coupling.", "The remaining notes are on the crystal's structure and ground state.", "r²SCAN can give a metal moments that are too large, or that the real one lacks, and can choose the wrong order."], "caution": "The crystal's structure or ground state is in some doubt; see the notes after the results.", "structure": {"cell": {"a": 10.845, "b": 3.914, "c": 7.545, "beta": 107.75}, "sites": [["Zr", "4i", 0.4091, 0, 0.2645], ["Ti", "2a", 0, 0, 0], ["Ti", "4i", 0.1227, 0, 0.4416], ["Bi", "4i", 0.3171, 0, 0.8098]], "relaxed_in": "r²SCAN", "starting_structure": "a calculated one from the Alexandria database"}, "values": {"is_altermagnet": false, "largest_spin_moment_within_a_sphere_μB": 1.05}, "ground_state": {"method": "r²SCAN", "program": "dft", "energy_above_hull_meV_per_atom": 78, "magnetic_order": "antiferromagnetic"}, "notes_on_the_results": {"notes": ["In the calculated order, spins are opposed in all of the Ti2–Ti2 pairs at 3.05 Å and in all of the Ti1–Ti2 pairs at 3.19 Å. An element's sites are numbered as they come in the structure. The real crystal's pattern can be another.", "It isn't an altermagnet, since a translation takes one spin's atoms to the other's, which makes the two spins' bands the same at every k-point. None of the orders that were searched is one.", "The remaining notes are on the crystal's structure and ground state.", "In its magnetic order, a distortion shifts atoms by up to 0.02 Å, which is averaged out in the structure that is given."]}}